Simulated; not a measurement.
{"formula": "NaAg2SnF8", "space_group": "P2/m", "property": "band gap", "method": {"name": "HSE06, without phonons or spin–orbit coupling, but for the values that name the coupling", "program": "dft", "known_error": "We have no test on such magnets, and in our tests on 44 magnetic insulators of 3d metals HSE06 missed the measured gap by 0.7 eV on average."}, "notes": ["Whether the gap is direct is judged in the zone of the magnetic cell, which is twice as large as the crystal's primitive cell and folds its bands.", "That is with the moments along c, and is only an estimate, since a magnet's band edges may be other states in the two methods.", "The remaining notes are on the crystal's structure and ground state.", "r²SCAN+rVV10 can choose the wrong magnetic order, or give one to a crystal that really has none."], "caution": "The crystal's structure or ground state is in some doubt; see the notes after the results.", "structure": {"cell": {"a": 4.796, "b": 7.002, "c": 5.258, "beta": 96.38}, "sites": [["Na", "1a", 0, 0, 0], ["Ag", "2l", 0.5, 0.2464, 0.5], ["Sn", "1b", 0, 0.5, 0], ["F", "2m", 0.3851, 0, 0.2637], ["F", "2n", 0.364, 0.5, 0.2301], ["F", "4o", 0.1212, 0.2929, 0.7858]], "relaxed_in": "r²SCAN+rVV10", "starting_structure": "a calculated one from the Alexandria database"}, "values": {"band_gap_eV": 1.19, "gap_type": "indirect, but nearly direct", "least_direct_gap_eV": 1.22, "band_gap_with_spin_orbit_eV": 1.18, "sizes_of_the_largest_moments_within_atomic_spheres_μB": {"Ag": 0.31, "F": 0.15}}, "ground_state": {"method": "r²SCAN+rVV10", "program": "dft", "energy_above_hull_meV_per_atom": 51, "band_gap_eV": 0.55, "band_gap_with_spin_orbit_eV": 0.54, "magnetic_order": "antiferromagnetic"}, "notes_on_the_results": {"notes": ["The gap with spin–orbit coupling is HSE06's, less the 0.01 eV that the coupling takes from the gap in r²SCAN+rVV10 on this structure.", "The remaining notes are on the crystal's structure and ground state.", "The crystal's relaxation moved far from the starting structure."]}, "run_times": {"this_property": ["HSE06 single point with band energies (24 atoms, 3×3×3 k-mesh, bands at 9 k-points, spin-polarised): 38 s on 16 vCPUs (AMD EPYC)."]}}